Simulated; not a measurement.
{"material": "amorphous Tm₀.₉Mg₀.₁O₁.₄₅ on 4H-SiC", "family": "amorphous insulators on GaN and silicon carbide", "design": {"channel": "4H-SiC", "host": "Tm", "guest": "Mg", "share": 0.1, "nitrogen": 0}, "what": "one periodic stack of amorphous Tm₀.₉Mg₀.₁O₁.₄₅ and 4H-SiC(0001), with two interfaces", "formula": "Mg4Tm34C120H24O67Si120", "method": "Quenched from the melt with the learned potential PET-MAD, and partly relaxed in r²SCAN (our DFT code) with the channel's inner planes held. The barriers use this stack's line-up, HSE06 edges for the channel, and dielectric-dependent PBE0 edges for the vibrating glass. The channel is two mirrored halves, whose backs are capped with hydrogen and face each other across a gap.", "check_against_measurements": {"summary": "Barriers for holes were compared with 18 photoemission values from three groups, mostly of simple oxides on GaN. A change of insulator within one group's values was 0.63 eV off, against 1.03 eV for predicting no change, but among the metal oxides alone it was hardly better than predicting no change. Barriers for electrons failed the same check (1.6 eV off, no better than no change), and oxynitrides, the interface's own dipole and the other properties are unchecked.", "properties": {"barrier for holes": {"bar": "missed, with an error in a change of 0.63 eV, where 0.5 was allowed and predicting no change gives 1.03", "least_change_taken_as_resolved": "0.65 eV"}}, "failed": {"barrier for electrons": "an error in a change of 1.63 eV, against a bar of 0.50 and 1.60 for predicting no change"}}, "known_limit": "Against 12 measured cases on GaN and SiC, ten of this method's conduction edges were within about 0.8 eV, as often high as low. MgO's was about 3 eV too low, and that of an oxide of Al and Ti 1.5 eV too high. So a change in the barrier for electrons between insulators was no better than predicting none. Where our DFT code holds a lanthanide's 4f shell in the core, it uses pslibrary's PAW files with an added f projector. That projector was set by agreement with VASP, so a repeat in VASP isn't wholly independent.", "caveats": ["The learned potential treated Tm as Lu. DFT has Tm with its 4f shell in the core, so the edges leave out any 4f levels.", "By our own rule, a cell is partly crystallised if its cations' strongest Bragg peak is over half a perfect crystal's. Glassy ones have 0.15 to 0.4 of it, and some lie between.", "The hybrid's gaps of these glasses can miss those of real films by about 2 eV either way. Silica's is 9.9 eV against a measured 8.9 (Afanas'ev and Stesmans, 2000), and MgO's barriers on GaN are 2.3 eV for holes and 0.1 for electrons, against a measured 1.2 and 2.8 (Supardan and colleagues, 2019)."], "quench_ps": 13.8, "partly_crystallised": false, "strongest_bragg_peak_of_the_cations": 0.243, "barriers_ev": {"electrons": 0.072, "holes": 2.546}, "r2scan_gap_at_one_k_point_ev": 2.669, "largest_force_left_ev_angstrom": 0.06, "structure_from_learned_potential": {"lattice_angstrom": [[9.228, 5.328, 0.0], [-9.228, 5.328, 0.0], [0.0, 0.0, 44.261]], "sites_fractional": [["Si", 0.9998, 0.5055, 0.6193], ["Si", 0.1613, 0.8312, 0.6204], ["Si", 0.9954, 0.9995, 0.6205], ["Si", 0.1652, 0.3364, 0.6192], ["Si", 0.3342, 0.671, 0.6187], ["Si", 0.3296, 0.1635, 0.619], ["Si", 0.4971, 0.4997, 0.6186], ["Si", 0.6667, 0.8384, 0.6188], ["Si", 0.4982, 0.0012, 0.6181], ["Si", 0.6652, 0.3352, 0.6197], ["Si", 0.832, 0.6681, 0.6215], ["Si", 0.833, 0.1685, 0.6182], ["C", 0.1664, 0.6692, 0.6048], ["C", 0.3293, 0.998, 0.6049], ["C", 0.1638, 0.1671, 0.6059], ["C", 0.332, 0.501, 0.6048], ["C", 0.5007, 0.8364, 0.6043], ["C", 0.4972, 0.3325, 0.6052], ["C", 0.6654, 0.668, 0.6059], ["C", 0.833, 0.0023, 0.6045], ["C", 0.6664, 0.1691, 0.6048], ["C", 0.8311, 0.5026, 0.6057], ["C", 0.9964, 0.8335, 0.6059], ["C", 0.9993, 0.3362, 0.605], ["Si", 0.1665, 0.6674, 0.5624], ["Si", 0.3322, 0.9992, 0.5623], ["Si", 0.1659, 0.1665, 0.5627], ["Si", 0.333, 0.5, 0.5622], ["Si", 0.5002, 0.8338, 0.562], ["Si", 0.4995, 0.3331, 0.5624], ["Si", 0.6668, 0.6669, 0.5627], ["Si", 0.8334, 0.0003, 0.5621], ["Si", 0.6667, 0.1673, 0.5622], ["Si", 0.8329, 0.5008, 0.5627], ["Si", 0.9991, 0.833, 0.5629], ["Si", 1.0, 0.334, 0.5623], ["C", 0.1667, 0.5, 0.5482], ["C", 0.3333, 0.8333, 0.5482], ["C", 0.1667, 1.0, 0.5482], ["C", 0.3333, 0.3333, 0.5482], ["C", 0.5, 0.6667, 0.5482], ["C", 0.5, 0.1667, 0.5482], ["C", 0.6667, 0.5, 0.5482], ["C", 0.8333, 0.8333, 0.5482], ["C", 0.6667, 1.0, 0.5482], ["C", 0.8333, 0.3333, 0.5482], ["C", 0.0, 0.6667, 0.5482], ["C", 0.0, 0.1667, 0.5482], ["Si", 0.1667, 0.5, 0.5054], ["Si", 0.3333, 0.8333, 0.5054], ["Si", 0.1667, 1.0, 0.5054], ["Si", 0.3333, 0.3333, 0.5054], ["Si", 0.5, 0.6667, 0.5054], ["Si", 0.5, 0.1667, 0.5054], ["Si", 0.6667, 0.5, 0.5054], ["Si", 0.8333, 0.8333, 0.5054], ["Si", 0.6667, 1.0, 0.5054], ["Si", 0.8333, 0.3333, 0.5054], ["Si", 0.0, 0.6667, 0.5054], ["Si", 0.0, 0.1667, 0.5054], ["C", 0.1667, 0.6667, 0.4911], ["C", 0.3333, 0.0, 0.4911], ["C", 0.1667, 0.1667, 0.4911], ["C", 0.3333, 0.5, 0.4911], ["C", 0.5, 0.8333, 0.4911], ["C", 0.5, 0.3333, 0.4911], ["C", 0.6667, 0.6667, 0.4911], ["C", 0.8333, 0.0, 0.4911], ["C", 0.6667, 0.1667, 0.4911], ["C", 0.8333, 0.5, 0.4911], ["C", 0.0, 0.8333, 0.4911], ["C", 0.0, 0.3333, 0.4911], ["Si", 0.1667, 0.6667, 0.4485], ["Si", 0.3333, 0.0, 0.4485], ["Si", 0.1667, 0.1667, 0.4485], ["Si", 0.3333, 0.5, 0.4485], ["Si", 0.5, 0.8333, 0.4485], ["Si", 0.5, 0.3333, 0.4485], ["Si", 0.6667, 0.6667, 0.4485], ["Si", 0.8333, 0.0, 0.4485], ["Si", 0.6667, 0.1667, 0.4485], ["Si", 0.8333, 0.5, 0.4485], ["Si", 0.0, 0.8333, 0.4485], ["Si", 0.0, 0.3333, 0.4485], ["C", 1.0, 0.5, 0.4344], ["C", 0.1667, 0.8333, 0.4344], ["C", 0.0, 0.0, 0.4344], ["C", 0.1667, 0.3333, 0.4344], ["C", 0.3333, 0.6667, 0.4344], ["C", 0.3333, 0.1667, 0.4344], ["C", 0.5, 0.5, 0.4344], ["C", 0.6667, 0.8333, 0.4344], ["C", 0.5, 1.0, 0.4344], ["C", 0.6667, 0.3333, 0.4344], ["C", 0.8333, 0.6667, 0.4344], ["C", 0.8333, 0.1667, 0.4344], ["Si", 1.0, 0.5, 0.3916], ["Si", 0.1667, 0.8333, 0.3916], ["Si", 0.0, 0.0, 0.3916], ["Si", 0.1667, 0.3333, 0.3916], ["Si", 0.3333, 0.6667, 0.3916], ["Si", 0.3333, 0.1667, 0.3916], ["Si", 0.5, 0.5, 0.3916], ["Si", 0.6667, 0.8333, 0.3916], ["Si", 0.5, 1.0, 0.3916], ["Si", 0.6667, 0.3333, 0.3916], ["Si", 0.8333, 0.6667, 0.3916], ["Si", 0.8333, 0.1667, 0.3916], ["C", 0.1667, 0.6667, 0.3774], ["C", 0.3333, 0.0, 0.3774], ["C", 0.1667, 0.1667, 0.3774], ["C", 0.3333, 0.5, 0.3774], ["C", 0.5, 0.8333, 0.3774], ["C", 0.5, 0.3333, 0.3774], ["C", 0.6667, 0.6667, 0.3774], ["C", 0.8333, 0.0, 0.3774], ["C", 0.6667, 0.1667, 0.3774], ["C", 0.8333, 0.5, 0.3774], ["C", 0.0, 0.8333, 0.3774], ["C", 0.0, 0.3333, 0.3774], ["H", 0.1667, 0.6667, 0.3532], ["H", 0.3333, 0.0, 0.3532], ["H", 0.1667, 0.1667, 0.3532], ["H", 0.3333, 0.5, 0.3532], ["H", 0.5, 0.8333, 0.3532], ["H", 0.5, 0.3333, 0.3532], ["H", 0.6667, 0.6667, 0.3532], ["H", 0.8333, 0.0, 0.3532], ["H", 0.6667, 0.1667, 0.3532], ["H", 0.8333, 0.5, 0.3532], ["H", 0.0, 0.8333, 0.3532], ["H", 0.0, 0.3333, 0.3532], ["Si", 0.0069, 0.5088, 0.0004], ["Si", 0.1743, 0.8413, 0.9994], ["Si", 0.0037, 0.9997, 0.0009], ["Si", 0.1663, 0.3344, 0.9997], ["Si", 0.3378, 0.668, 0.999], ["Si", 0.3339, 0.1708, 0.999], ["Si", 0.5032, 0.5002, 0.9991], ["Si", 0.6712, 0.8347, 0.9999], ["Si", 0.5031, 0.0069, 0.001], ["Si", 0.6751, 0.3352, 0.9992], ["Si", 0.8347, 0.6643, 0.9995], ["Si", 0.8355, 0.1678, 0.0002], ["C", 0.1742, 0.6734, 0.0139], ["C", 0.3365, 0.0063, 0.0144], ["C", 0.1683, 0.1694, 0.0142], ["C", 0.3357, 0.5005, 0.0134], ["C", 0.5034, 0.8362, 0.013], ["C", 0.5048, 0.3345, 0.0128], ["C", 0.6686, 0.6671, 0.0137], ["C", 0.8365, 0.0012, 0.0142], ["C", 0.671, 0.1693, 0.0148], ["C", 0.8372, 0.5017, 0.0144], ["C", 0.0024, 0.8321, 0.0137], ["C", 0.0018, 0.3369, 0.0136], ["Si", 0.1681, 0.6681, 0.0567], ["Si", 0.3336, 0.0012, 0.057], ["Si", 0.1671, 0.1673, 0.0569], ["Si", 0.3337, 0.5, 0.0565], ["Si", 0.5004, 0.8336, 0.0566], ["Si", 0.5008, 0.3333, 0.0563], ["Si", 0.6668, 0.6666, 0.0567], ["Si", 0.8337, 0.0001, 0.057], ["Si", 0.6674, 0.1674, 0.0571], ["Si", 0.8338, 0.5002, 0.057], ["Si", 0.0003, 0.8326, 0.0567], ["Si", 0.0002, 0.3339, 0.0567], ["C", 0.1667, 0.5, 0.071], ["C", 0.3333, 0.8333, 0.071], ["C", 0.1667, 1.0, 0.071], ["C", 0.3333, 0.3333, 0.071], ["C", 0.5, 0.6667, 0.071], ["C", 0.5, 0.1667, 0.071], ["C", 0.6667, 0.5, 0.071], ["C", 0.8333, 0.8333, 0.071], ["C", 0.6667, 1.0, 0.071], ["C", 0.8333, 0.3333, 0.071], ["C", 0.0, 0.6667, 0.071], ["C", 0.0, 0.1667, 0.071], ["Si", 0.1667, 0.5, 0.1138], ["Si", 0.3333, 0.8333, 0.1138], ["Si", 0.1667, 1.0, 0.1138], ["Si", 0.3333, 0.3333, 0.1138], ["Si", 0.5, 0.6667, 0.1138], ["Si", 0.5, 0.1667, 0.1138], ["Si", 0.6667, 0.5, 0.1138], ["Si", 0.8333, 0.8333, 0.1138], ["Si", 0.6667, 1.0, 0.1138], ["Si", 0.8333, 0.3333, 0.1138], ["Si", 0.0, 0.6667, 0.1138], ["Si", 0.0, 0.1667, 0.1138], ["C", 0.1667, 0.6667, 0.128], ["C", 0.3333, 0.0, 0.128], ["C", 0.1667, 0.1667, 0.128], ["C", 0.3333, 0.5, 0.128], ["C", 0.5, 0.8333, 0.128], ["C", 0.5, 0.3333, 0.128], ["C", 0.6667, 0.6667, 0.128], ["C", 0.8333, 0.0, 0.128], ["C", 0.6667, 0.1667, 0.128], ["C", 0.8333, 0.5, 0.128], ["C", 0.0, 0.8333, 0.128], ["C", 0.0, 0.3333, 0.128], ["Si", 0.1667, 0.6667, 0.1707], ["Si", 0.3333, 0.0, 0.1707], ["Si", 0.1667, 0.1667, 0.1707], ["Si", 0.3333, 0.5, 0.1707], ["Si", 0.5, 0.8333, 0.1707], ["Si", 0.5, 0.3333, 0.1707], ["Si", 0.6667, 0.6667, 0.1707], ["Si", 0.8333, 0.0, 0.1707], ["Si", 0.6667, 0.1667, 0.1707], ["Si", 0.8333, 0.5, 0.1707], ["Si", 0.0, 0.8333, 0.1707], ["Si", 0.0, 0.3333, 0.1707], ["C", 1.0, 0.5, 0.1848], ["C", 0.1667, 0.8333, 0.1848], ["C", 0.0, 0.0, 0.1848], ["C", 0.1667, 0.3333, 0.1848], ["C", 0.3333, 0.6667, 0.1848], ["C", 0.3333, 0.1667, 0.1848], ["C", 0.5, 0.5, 0.1848], ["C", 0.6667, 0.8333, 0.1848], ["C", 0.5, 1.0, 0.1848], ["C", 0.6667, 0.3333, 0.1848], ["C", 0.8333, 0.6667, 0.1848], ["C", 0.8333, 0.1667, 0.1848], ["Si", 1.0, 0.5, 0.2275], ["Si", 0.1667, 0.8333, 0.2275], ["Si", 0.0, 0.0, 0.2275], ["Si", 0.1667, 0.3333, 0.2275], ["Si", 0.3333, 0.6667, 0.2275], ["Si", 0.3333, 0.1667, 0.2275], ["Si", 0.5, 0.5, 0.2275], ["Si", 0.6667, 0.8333, 0.2275], ["Si", 0.5, 1.0, 0.2275], ["Si", 0.6667, 0.3333, 0.2275], ["Si", 0.8333, 0.6667, 0.2275], ["Si", 0.8333, 0.1667, 0.2275], ["C", 0.1667, 0.6667, 0.2418], ["C", 0.3333, 0.0, 0.2418], ["C", 0.1667, 0.1667, 0.2418], ["C", 0.3333, 0.5, 0.2418], ["C", 0.5, 0.8333, 0.2418], ["C", 0.5, 0.3333, 0.2418], ["C", 0.6667, 0.6667, 0.2418], ["C", 0.8333, 0.0, 0.2418], ["C", 0.6667, 0.1667, 0.2418], ["C", 0.8333, 0.5, 0.2418], ["C", 0.0, 0.8333, 0.2418], ["C", 0.0, 0.3333, 0.2418], ["H", 0.1667, 0.6667, 0.266], ["H", 0.3333, 0.0, 0.266], ["H", 0.1667, 0.1667, 0.266], ["H", 0.3333, 0.5, 0.266], ["H", 0.5, 0.8333, 0.266], ["H", 0.5, 0.3333, 0.266], ["H", 0.6667, 0.6667, 0.266], ["H", 0.8333, 0.0, 0.266], ["H", 0.6667, 0.1667, 0.266], ["H", 0.8333, 0.5, 0.266], ["H", 0.0, 0.8333, 0.266], ["H", 0.0, 0.3333, 0.266], ["O", 0.5151, 0.2489, 0.9023], ["O", 0.2924, 0.3787, 0.9017], ["O", 0.8338, 0.1679, 0.6556], ["O", 0.321, 0.171, 0.9617], ["O", 0.3455, 0.342, 0.7027], ["O", 0.9259, 0.3388, 0.8601], ["O", 0.6968, 0.3419, 0.9621], ["O", 0.0927, 0.5082, 0.9065], ["Tm", 0.3702, 0.0501, 0.9296], ["Tm", 0.8527, 0.085, 0.8689], ["O", 0.1559, 0.9748, 0.7095], ["Tm", 0.0022, 0.2679, 0.7495], ["Tm", 0.3425, 0.0071, 0.8028], ["O", 0.9103, 0.0294, 0.9113], ["O", 0.3263, 0.1559, 0.6562], ["Tm", 0.1334, 0.174, 0.8087], ["Tm", 0.3747, 0.2735, 0.8714], ["O", 0.1521, 0.4709, 0.7173], ["Tm", 0.1262, 0.1571, 0.9317], ["O", 0.9811, 0.1637, 0.7072], ["O", 0.0072, 0.9927, 0.9641], ["Tm", 0.1558, 0.1506, 0.6885], ["O", 0.1724, 0.3834, 0.8254], ["O", 0.5458, 0.0868, 0.7743], ["Tm", 0.6616, 0.1575, 0.685], ["Tm", 0.9869, 0.355, 0.6842], ["O", 0.6782, 0.868, 0.8635], ["Tm", 0.1239, 0.9349, 0.8625], ["O", 0.1167, 0.9444, 0.8075], ["Mg", 0.8229, 0.9974, 0.6863], ["Tm", 0.7023, 0.6838, 0.8579], ["O", 0.4496, 0.5517, 0.7872], ["Tm", 0.3241, 0.9594, 0.6868], ["O", 0.1505, 0.8273, 0.6572], ["O", 0.3353, 0.9622, 0.8485], ["Tm", 0.6861, 0.2702, 0.8708], ["O", 0.1938, 0.8593, 0.9624], ["Tm", 0.6638, 0.708, 0.7602], ["Tm", 0.6475, 0.9904, 0.9356], ["O", 0.5877, 0.4414, 0.8541], ["Tm", 0.6534, 0.6817, 0.6825], ["O", 0.3449, 0.6766, 0.6547], ["O", 0.9008, 0.1721, 0.7928], ["Mg", 0.6896, 0.048, 0.7996], ["O", 0.7423, 0.6631, 0.8025], ["Tm", 0.6453, 0.466, 0.9305], ["Tm", 0.9838, 0.5947, 0.8738], ["Tm", 0.3255, 0.5298, 0.6868], ["O", 0.3151, 0.8008, 0.7162], ["O", 0.0186, 0.5274, 0.9636], ["Tm", 0.1949, 0.7019, 0.9336], ["O", 0.6777, 0.8493, 0.6558], ["O", 0.3383, 0.6582, 0.9615], ["O", 0.9848, 0.6932, 0.7481], ["O", 0.3427, 0.6531, 0.8536], ["O", 0.8219, 0.6524, 0.9624], ["O", 0.3634, 0.2258, 0.8184], ["Tm", 0.965, 0.7181, 0.8004], ["O", 0.4957, 0.4957, 0.6563], ["O", 0.6815, 0.8397, 0.9622], ["O", 0.4976, 0.0063, 0.6548], ["O", 0.92, 0.7418, 0.8525], ["Tm", 0.8396, 0.8248, 0.9348], ["Tm", 0.295, 0.6019, 0.8062], ["O", 0.1166, 0.7835, 0.8977], ["Tm", 0.9451, 0.3804, 0.8124], ["O", 0.4354, 0.8921, 0.9108], ["O", 0.9993, 0.5116, 0.6556], ["O", 0.8303, 0.3148, 0.7204], ["Tm", 0.6602, 0.2896, 0.7502], ["Mg", 0.3356, 0.4895, 0.9422], ["O", 0.052, 0.6055, 0.8266], ["O", 0.4988, 0.6281, 0.7212], ["O", 0.8068, 0.8011, 0.7158], ["Tm", 0.5782, 0.4319, 0.8055], ["Tm", 0.1549, 0.6506, 0.7455], ["O", 0.5008, 0.4957, 0.9618], ["Tm", 0.4756, 0.8796, 0.8642], ["O", 0.8275, 0.6721, 0.6591], ["O", 0.5783, 0.4314, 0.7551], ["O", 0.751, 0.3809, 0.797], ["Tm", 0.1812, 0.4459, 0.8708], ["O", 0.1754, 0.2377, 0.762], ["O", 0.5091, 0.0239, 0.9641], ["O", 0.6325, 0.8707, 0.7763], ["Tm", 0.5043, 0.9054, 0.7446], ["O", 0.6549, 0.3301, 0.6566], ["O", 0.651, 0.0891, 0.8413], ["Tm", 0.3742, 0.4111, 0.7476], ["O", 0.0616, 0.1077, 0.8546], ["O", 0.6596, 0.9918, 0.7105], ["Mg", 0.4857, 0.3147, 0.6791], ["O", 0.1632, 0.3427, 0.6569], ["O", 0.8287, 0.1647, 0.963], ["Tm", 0.8869, 0.3535, 0.9336], ["O", 0.0996, 0.475, 0.7757], ["O", 0.2287, 0.0847, 0.8999], ["O", 0.986, 0.0005, 0.6574], ["O", 0.7, 0.6585, 0.9051], ["O", 0.8061, 0.4523, 0.902], ["O", 0.1637, 0.3335, 0.9621], ["Tm", 0.9811, 0.7747, 0.7008], ["O", 0.3054, 0.7906, 0.7811], ["O", 0.7412, 0.158, 0.903], ["O", 0.506, 0.1773, 0.7105]]}, "structure_after_r2scan": {"lattice_angstrom": [[9.228, 5.328, 0.0], [-9.228, 5.328, 0.0], [0.0, 0.0, 44.261]], "sites_fractional": [["Si", 0.9985, 0.5049, 0.6197], ["Si", 0.1596, 0.8295, 0.6201], ["Si", 0.9946, 0.998, 0.6201], ["Si", 0.164, 0.335, 0.6194], ["Si", 0.3331, 0.6704, 0.6187], ["Si", 0.3284, 0.1618, 0.6191], ["Si", 0.4959, 0.4987, 0.6188], ["Si", 0.6654, 0.8374, 0.6182], ["Si", 0.4963, 0.9992, 0.618], ["Si", 0.6642, 0.334, 0.6198], ["Si", 0.8304, 0.6669, 0.6212], ["Si", 0.8314, 0.167, 0.6179], ["C", 0.1651, 0.6678, 0.6049], ["C", 0.328, 0.9968, 0.6049], ["C", 0.1632, 0.1663, 0.606], ["C", 0.3309, 0.5002, 0.6051], ["C", 0.4993, 0.8351, 0.6042], ["C", 0.4962, 0.3316, 0.6055], ["C", 0.664, 0.6669, 0.6059], ["C", 0.8323, 0.0015, 0.6044], ["C", 0.6648, 0.1678, 0.6049], ["C", 0.8301, 0.5014, 0.6059], ["C", 0.9954, 0.8323, 0.6058], ["C", 0.9982, 0.3356, 0.6054], ["Si", 0.1663, 0.667, 0.5625], ["Si", 0.3319, 0.9989, 0.5624], ["Si", 0.1659, 0.1664, 0.5627], ["Si", 0.3327, 0.4997, 0.5624], ["Si", 0.4999, 0.8336, 0.562], ["Si", 0.4993, 0.3329, 0.5625], ["Si", 0.6664, 0.6665, 0.5627], ["Si", 0.8333, 0.0002, 0.5621], ["Si", 0.6664, 0.167, 0.5623], ["Si", 0.8328, 0.5005, 0.5628], ["Si", 0.9989, 0.8328, 0.5629], ["Si", 0.9999, 0.334, 0.5625], ["C", 0.1667, 0.5, 0.5482], ["C", 0.3333, 0.8333, 0.5482], ["C", 0.1667, 1.0, 0.5482], ["C", 0.3333, 0.3333, 0.5482], ["C", 0.5, 0.6667, 0.5482], ["C", 0.5, 0.1667, 0.5482], ["C", 0.6667, 0.5, 0.5482], ["C", 0.8333, 0.8333, 0.5482], ["C", 0.6667, 1.0, 0.5482], ["C", 0.8333, 0.3333, 0.5482], ["C", 0.0, 0.6667, 0.5482], ["C", 0.0, 0.1667, 0.5482], ["Si", 0.1667, 0.5, 0.5054], ["Si", 0.3333, 0.8333, 0.5054], ["Si", 0.1667, 1.0, 0.5054], ["Si", 0.3333, 0.3333, 0.5054], ["Si", 0.5, 0.6667, 0.5054], ["Si", 0.5, 0.1667, 0.5054], ["Si", 0.6667, 0.5, 0.5054], ["Si", 0.8333, 0.8333, 0.5054], ["Si", 0.6667, 1.0, 0.5054], ["Si", 0.8333, 0.3333, 0.5054], ["Si", 0.0, 0.6667, 0.5054], ["Si", 0.0, 0.1667, 0.5054], ["C", 0.1667, 0.6667, 0.4911], ["C", 0.3333, 0.0, 0.4911], ["C", 0.1667, 0.1667, 0.4911], ["C", 0.3333, 0.5, 0.4911], ["C", 0.5, 0.8333, 0.4911], ["C", 0.5, 0.3333, 0.4911], ["C", 0.6667, 0.6667, 0.4911], ["C", 0.8333, 0.0, 0.4911], ["C", 0.6667, 0.1667, 0.4911], ["C", 0.8333, 0.5, 0.4911], ["C", 0.0, 0.8333, 0.4911], ["C", 0.0, 0.3333, 0.4911], ["Si", 0.1667, 0.6667, 0.4485], ["Si", 0.3333, 0.0, 0.4485], ["Si", 0.1667, 0.1667, 0.4485], ["Si", 0.3333, 0.5, 0.4485], ["Si", 0.5, 0.8333, 0.4485], ["Si", 0.5, 0.3333, 0.4485], ["Si", 0.6667, 0.6667, 0.4485], ["Si", 0.8333, 0.0, 0.4485], ["Si", 0.6667, 0.1667, 0.4485], ["Si", 0.8333, 0.5, 0.4485], ["Si", 0.0, 0.8333, 0.4485], ["Si", 0.0, 0.3333, 0.4485], ["C", 1.0, 0.5, 0.4344], ["C", 0.1667, 0.8333, 0.4344], ["C", 0.0, 0.0, 0.4344], ["C", 0.1667, 0.3333, 0.4344], ["C", 0.3333, 0.6667, 0.4344], ["C", 0.3333, 0.1667, 0.4344], ["C", 0.5, 0.5, 0.4344], ["C", 0.6667, 0.8333, 0.4344], ["C", 0.5, 1.0, 0.4344], ["C", 0.6667, 0.3333, 0.4344], ["C", 0.8333, 0.6667, 0.4344], ["C", 0.8333, 0.1667, 0.4344], ["Si", 1.0, 0.5, 0.3916], ["Si", 0.1667, 0.8333, 0.3916], ["Si", 0.0, 0.0, 0.3916], ["Si", 0.1667, 0.3333, 0.3916], ["Si", 0.3333, 0.6667, 0.3916], ["Si", 0.3333, 0.1667, 0.3916], ["Si", 0.5, 0.5, 0.3916], ["Si", 0.6667, 0.8333, 0.3916], ["Si", 0.5, 1.0, 0.3916], ["Si", 0.6667, 0.3333, 0.3916], ["Si", 0.8333, 0.6667, 0.3916], ["Si", 0.8333, 0.1667, 0.3916], ["C", 0.1667, 0.6667, 0.3774], ["C", 0.3333, 0.0, 0.3774], ["C", 0.1667, 0.1667, 0.3774], ["C", 0.3333, 0.5, 0.3774], ["C", 0.5, 0.8333, 0.3774], ["C", 0.5, 0.3333, 0.3774], ["C", 0.6667, 0.6667, 0.3774], ["C", 0.8333, 0.0, 0.3774], ["C", 0.6667, 0.1667, 0.3774], ["C", 0.8333, 0.5, 0.3774], ["C", 0.0, 0.8333, 0.3774], ["C", 0.0, 0.3333, 0.3774], ["H", 0.1667, 0.6667, 0.3532], ["H", 0.3333, 0.0, 0.3532], ["H", 0.1667, 0.1667, 0.3532], ["H", 0.3333, 0.5, 0.3532], ["H", 0.5, 0.8333, 0.3532], ["H", 0.5, 0.3333, 0.3532], ["H", 0.6667, 0.6667, 0.3532], ["H", 0.8333, 0.0, 0.3532], ["H", 0.6667, 0.1667, 0.3532], ["H", 0.8333, 0.5, 0.3532], ["H", 0.0, 0.8333, 0.3532], ["H", 0.0, 0.3333, 0.3532], ["Si", 0.0052, 0.5051, 0.0007], ["Si", 0.1727, 0.8378, 0.9996], ["Si", 0.0023, 0.9965, 0.0012], ["Si", 0.1648, 0.3315, 1.0], ["Si", 0.3372, 0.6651, 0.9993], ["Si", 0.3328, 0.1676, 0.999], ["Si", 0.5022, 0.4975, 0.9994], ["Si", 0.6708, 0.8312, 0.0], ["Si", 0.5023, 0.0041, 0.0011], ["Si", 0.6741, 0.3324, 0.9995], ["Si", 0.833, 0.6605, 0.9997], ["Si", 0.8337, 0.1639, 0.0005], ["C", 0.173, 0.6702, 0.0139], ["C", 0.3355, 0.0034, 0.0144], ["C", 0.1672, 0.1666, 0.0142], ["C", 0.3348, 0.4978, 0.0136], ["C", 0.5031, 0.8339, 0.013], ["C", 0.5038, 0.3319, 0.0129], ["C", 0.6675, 0.6643, 0.0139], ["C", 0.8357, 0.9984, 0.0144], ["C", 0.6697, 0.1666, 0.0149], ["C", 0.8363, 0.499, 0.0147], ["C", 0.0012, 0.8291, 0.0139], ["C", 0.0004, 0.3337, 0.0138], ["Si", 0.1679, 0.6675, 0.0567], ["Si", 0.3335, 0.0008, 0.0569], ["Si", 0.1669, 0.1668, 0.0568], ["Si", 0.3335, 0.4995, 0.0566], ["Si", 0.5004, 0.8332, 0.0565], ["Si", 0.5007, 0.3327, 0.0563], ["Si", 0.6666, 0.6661, 0.0567], ["Si", 0.8335, 0.9996, 0.0569], ["Si", 0.6672, 0.167, 0.0571], ["Si", 0.8336, 0.4998, 0.057], ["Si", 0.0, 0.8319, 0.0567], ["Si", 0.9998, 0.3332, 0.0567], ["C", 0.1667, 0.5, 0.071], ["C", 0.3333, 0.8333, 0.071], ["C", 0.1667, 1.0, 0.071], ["C", 0.3333, 0.3333, 0.071], ["C", 0.5, 0.6667, 0.071], ["C", 0.5, 0.1667, 0.071], ["C", 0.6667, 0.5, 0.071], ["C", 0.8333, 0.8333, 0.071], ["C", 0.6667, 1.0, 0.071], ["C", 0.8333, 0.3333, 0.071], ["C", 0.0, 0.6667, 0.071], ["C", 0.0, 0.1667, 0.071], ["Si", 0.1667, 0.5, 0.1138], ["Si", 0.3333, 0.8333, 0.1138], ["Si", 0.1667, 1.0, 0.1138], ["Si", 0.3333, 0.3333, 0.1138], ["Si", 0.5, 0.6667, 0.1138], ["Si", 0.5, 0.1667, 0.1138], ["Si", 0.6667, 0.5, 0.1138], ["Si", 0.8333, 0.8333, 0.1138], ["Si", 0.6667, 1.0, 0.1138], ["Si", 0.8333, 0.3333, 0.1138], ["Si", 0.0, 0.6667, 0.1138], ["Si", 0.0, 0.1667, 0.1138], ["C", 0.1667, 0.6667, 0.128], ["C", 0.3333, 0.0, 0.128], ["C", 0.1667, 0.1667, 0.128], ["C", 0.3333, 0.5, 0.128], ["C", 0.5, 0.8333, 0.128], ["C", 0.5, 0.3333, 0.128], ["C", 0.6667, 0.6667, 0.128], ["C", 0.8333, 0.0, 0.128], ["C", 0.6667, 0.1667, 0.128], ["C", 0.8333, 0.5, 0.128], ["C", 0.0, 0.8333, 0.128], ["C", 0.0, 0.3333, 0.128], ["Si", 0.1667, 0.6667, 0.1707], ["Si", 0.3333, 0.0, 0.1707], ["Si", 0.1667, 0.1667, 0.1707], ["Si", 0.3333, 0.5, 0.1707], ["Si", 0.5, 0.8333, 0.1707], ["Si", 0.5, 0.3333, 0.1707], ["Si", 0.6667, 0.6667, 0.1707], ["Si", 0.8333, 0.0, 0.1707], ["Si", 0.6667, 0.1667, 0.1707], ["Si", 0.8333, 0.5, 0.1707], ["Si", 0.0, 0.8333, 0.1707], ["Si", 0.0, 0.3333, 0.1707], ["C", 1.0, 0.5, 0.1848], ["C", 0.1667, 0.8333, 0.1848], ["C", 0.0, 0.0, 0.1848], ["C", 0.1667, 0.3333, 0.1848], ["C", 0.3333, 0.6667, 0.1848], ["C", 0.3333, 0.1667, 0.1848], ["C", 0.5, 0.5, 0.1848], ["C", 0.6667, 0.8333, 0.1848], ["C", 0.5, 1.0, 0.1848], ["C", 0.6667, 0.3333, 0.1848], ["C", 0.8333, 0.6667, 0.1848], ["C", 0.8333, 0.1667, 0.1848], ["Si", 1.0, 0.5, 0.2275], ["Si", 0.1667, 0.8333, 0.2275], ["Si", 0.0, 0.0, 0.2275], ["Si", 0.1667, 0.3333, 0.2275], ["Si", 0.3333, 0.6667, 0.2275], ["Si", 0.3333, 0.1667, 0.2275], ["Si", 0.5, 0.5, 0.2275], ["Si", 0.6667, 0.8333, 0.2275], ["Si", 0.5, 1.0, 0.2275], ["Si", 0.6667, 0.3333, 0.2275], ["Si", 0.8333, 0.6667, 0.2275], ["Si", 0.8333, 0.1667, 0.2275], ["C", 0.1667, 0.6667, 0.2418], ["C", 0.3333, 0.0, 0.2418], ["C", 0.1667, 0.1667, 0.2418], ["C", 0.3333, 0.5, 0.2418], ["C", 0.5, 0.8333, 0.2418], ["C", 0.5, 0.3333, 0.2418], ["C", 0.6667, 0.6667, 0.2418], ["C", 0.8333, 0.0, 0.2418], ["C", 0.6667, 0.1667, 0.2418], ["C", 0.8333, 0.5, 0.2418], ["C", 0.0, 0.8333, 0.2418], ["C", 0.0, 0.3333, 0.2418], ["H", 0.1667, 0.6667, 0.266], ["H", 0.3333, 0.0, 0.266], ["H", 0.1667, 0.1667, 0.266], ["H", 0.3333, 0.5, 0.266], ["H", 0.5, 0.8333, 0.266], ["H", 0.5, 0.3333, 0.266], ["H", 0.6667, 0.6667, 0.266], ["H", 0.8333, 0.0, 0.266], ["H", 0.6667, 0.1667, 0.266], ["H", 0.8333, 0.5, 0.266], ["H", 0.0, 0.8333, 0.266], ["H", 0.0, 0.3333, 0.266], ["O", 0.5073, 0.2361, 0.9025], ["O", 0.2894, 0.3686, 0.9023], ["O", 0.8318, 0.1658, 0.6556], ["O", 0.3189, 0.1656, 0.9617], ["O", 0.3461, 0.3403, 0.703], ["O", 0.9193, 0.3247, 0.8606], ["O", 0.6952, 0.3375, 0.9623], ["O", 0.0864, 0.4973, 0.907], ["Tm", 0.3637, 0.0389, 0.9301], ["Tm", 0.8452, 0.0741, 0.8691], ["O", 0.1498, 0.9655, 0.7093], ["Tm", 0.9939, 0.2538, 0.7491], ["Tm", 0.3378, 0.9917, 0.8028], ["O", 0.9045, 0.0239, 0.912], ["O", 0.3239, 0.1515, 0.6565], ["Tm", 0.1242, 0.1576, 0.8082], ["Tm", 0.3656, 0.2589, 0.8714], ["O", 0.1497, 0.4585, 0.7183], ["Tm", 0.1233, 0.1526, 0.9323], ["O", 0.9777, 0.1567, 0.7067], ["O", 0.0048, 0.9873, 0.9644], ["Tm", 0.1552, 0.1455, 0.6885], ["O", 0.1663, 0.3679, 0.826], ["O", 0.5404, 0.0675, 0.7736], ["Tm", 0.6571, 0.1519, 0.6845], ["Tm", 0.9851, 0.3511, 0.6839], ["O", 0.6697, 0.8555, 0.8652], ["Tm", 0.1167, 0.9231, 0.8629], ["O", 0.1111, 0.93, 0.8081], ["Mg", 0.8236, 0.9996, 0.6834], ["Tm", 0.6951, 0.6718, 0.8579], ["O", 0.4455, 0.5374, 0.7889], ["Tm", 0.3204, 0.9511, 0.6868], ["O", 0.1475, 0.8236, 0.6571], ["O", 0.3298, 0.9515, 0.849], ["Tm", 0.6771, 0.2583, 0.8706], ["O", 0.1915, 0.8528, 0.9626], ["Tm", 0.6654, 0.6935, 0.7602], ["Tm", 0.6435, 0.9796, 0.936], ["O", 0.5805, 0.4283, 0.8548], ["Tm", 0.6507, 0.6825, 0.6824], ["O", 0.3443, 0.6771, 0.655], ["O", 0.8973, 0.1558, 0.7934], ["Mg", 0.6838, 0.0326, 0.7994], ["O", 0.7374, 0.6483, 0.8037], ["Tm", 0.6371, 0.4548, 0.9305], ["Tm", 0.977, 0.5821, 0.8743], ["Tm", 0.3234, 0.5287, 0.6866], ["O", 0.3083, 0.7892, 0.7164], ["O", 0.0155, 0.5194, 0.9638], ["Tm", 0.1898, 0.6917, 0.9343], ["O", 0.676, 0.8488, 0.6553], ["O", 0.3377, 0.654, 0.9618], ["O", 0.977, 0.678, 0.7489], ["O", 0.3359, 0.639, 0.8545], ["O", 0.8187, 0.6456, 0.9627], ["O", 0.3559, 0.2104, 0.8189], ["Tm", 0.9597, 0.7024, 0.8008], ["O", 0.4935, 0.4949, 0.6568], ["O", 0.6826, 0.833, 0.9624], ["O", 0.4938, 0.0019, 0.6548], ["O", 0.9135, 0.7287, 0.8529], ["Tm", 0.8414, 0.817, 0.9347], ["Tm", 0.2881, 0.5863, 0.807], ["O", 0.1073, 0.7731, 0.8987], ["Tm", 0.9371, 0.3636, 0.8126], ["O", 0.4253, 0.8769, 0.9118], ["O", 0.9978, 0.5108, 0.6563], ["O", 0.8256, 0.3052, 0.7211], ["Tm", 0.6503, 0.2749, 0.7502], ["Mg", 0.3342, 0.4848, 0.9425], ["O", 0.0452, 0.5897, 0.8271], ["O", 0.4929, 0.6311, 0.7232], ["O", 0.8019, 0.7808, 0.7171], ["Tm", 0.5679, 0.4177, 0.8057], ["Tm", 0.1492, 0.6376, 0.746], ["O", 0.4985, 0.4908, 0.9621], ["Tm", 0.467, 0.8657, 0.8653], ["O", 0.8232, 0.6703, 0.659], ["O", 0.5705, 0.421, 0.7553], ["O", 0.7401, 0.3619, 0.7978], ["Tm", 0.1731, 0.4306, 0.8714], ["O", 0.1689, 0.2248, 0.7618], ["O", 0.5075, 0.0189, 0.9642], ["O", 0.632, 0.855, 0.777], ["Tm", 0.5035, 0.8824, 0.7435], ["O", 0.6541, 0.3268, 0.6569], ["O", 0.6443, 0.0743, 0.8414], ["Tm", 0.3649, 0.4054, 0.7478], ["O", 0.0551, 0.0957, 0.8549], ["O", 0.6579, 0.9833, 0.7098], ["Mg", 0.4841, 0.312, 0.6788], ["O", 0.162, 0.3403, 0.6574], ["O", 0.8244, 0.157, 0.9633], ["Tm", 0.8805, 0.3435, 0.9342], ["O", 0.0945, 0.4604, 0.7763], ["O", 0.2204, 0.0733, 0.9006], ["O", 0.9854, 0.9978, 0.6572], ["O", 0.6969, 0.649, 0.9053], ["O", 0.7989, 0.44, 0.9021], ["O", 0.1616, 0.33, 0.9624], ["Tm", 0.9776, 0.7636, 0.6997], ["O", 0.2985, 0.7748, 0.7821], ["O", 0.731, 0.1462, 0.9032], ["O", 0.5001, 0.1687, 0.7105]]}, "definitions": "The barrier for holes is the channel's valence edge less the insulator's, and that for electrons is the insulator's conduction edge less the channel's. By our own rule, the glass's valence edge passes over one filled level for every 20 anions, which in oxides usually puts it 0.2 to 0.7 eV under the highest, and with nitrogen can put it further. Its conduction edge passes over up to as many empty levels that are spread over fewer than ten atoms.", "run_times": ["r²SCAN and HSE06 on the channel's crystal in our DFT code (8 atoms): 8 s on 16 vCPUs (Intel Xeon).", "melt, quench and vibrations of the glass with PET-MAD, 6 runs (98 atoms): 1,657 to 2,097 s each on 4 vCPUs (AMD EPYC).", "r²SCAN relaxation of the glass in our DFT code, 6 runs (98 atoms): 132 to 425 s each on 16 vCPUs (AMD EPYC, Intel Xeon).", "levels of the glass in our DFT code, once with HSE06 and twice with dielectric-dependent PBE0, 6 runs (98 atoms): 225 to 449 s each on 16 vCPUs (AMD EPYC, Intel Xeon).", "melt and quench of the insulator on the channel with PET-MAD, 10 runs (273 atoms): 746 to 1,688 s each on 16 vCPUs (AMD EPYC, Intel Xeon).", "r²SCAN relaxation of the stack in our DFT code, 10 runs (369 atoms): 211 to 372 s each on 16 vCPUs (AMD EPYC, Intel Xeon)."]}